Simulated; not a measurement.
{"formula": "RbClO3", "space_group": "R3m", "property": "the electronic and static permittivities, Born charges and optical vibrations at Γ", "method": {"name": "the dielectric response, starting from the crystal as relaxed in BLYP", "program": "our DFT code", "run_in": "BLYP", "as_run": ["Our DFT code calculated the response to a field and the vibrations at Γ by perturbation theory in BLYP, for the relaxed crystal."], "by_quantity": ["birefringence: BLYP, of the electrons alone, at long wavelengths; in size", "refractive index: BLYP, of the electrons alone, at long wavelengths"], "in_general": "Perturbation theory gives the electronic permittivity and, except in most magnets, the Born charges. Where it can't take the ground state's functional, another stands in. Harmonic vibrations give the ions' part. Against measurements, r²SCAN's electronic permittivity was typically 5% off (HSE06's 2%), at worst 31% high or 66% low, and the top frequency 3%. Across 120 crystals, r²SCAN's static permittivity was typically 4% off below 20, and 21% above. Our DFT code gives the electrons' response and force constants. A repeat uses VASP. Our own scripts take slopes where runs give only forces or Berry phases, impose symmetry and sum rules, find the modes, and apply Gonze and Lee's formulas."}, "notes": ["Our DFT code calculated the response to a field and the vibrations at Γ by perturbation theory in BLYP, for the relaxed crystal."], "structure": {"cell": {"a": 6.092, "c": 10.017}, "sites": [["Rb", "3a", 0, 0, 0], ["Cl", "3a", 0, 0, 0.4992], ["O", "9b", 0.1345, 0.8655, 0.4427]], "relaxed_in": "BLYP", "starting_structure": "a measured one from the Crystallography Open Database"}, "values": {"electronic_permittivity": 2.19, "static_permittivity": 5.6, "refractive_index": 1.479, "birefringence": 0.118, "lowest_optical_vibration_at_Γ_in_cm⁻¹": 56, "highest_vibration_at_Γ_without_the_longitudinal_shift_in_cm⁻¹": 848, "highest_vibration_at_Γ_with_the_longitudinal_shift_in_cm⁻¹": 916}, "notes_on_the_results": {"notes": ["Electronic permittivity ε∞, with the ions held: 2.30 in the plane of a and b and 1.96 along c, with a mean of 2.19. Well below the gap and above the vibrations, the mean gives a refractive index of 1.479, and the birefringence is 0.118, with the lower index for a field along c.", "Born charges in e, as means over directions: Rb +1.23, Cl +2.07 (principal values +0.78, +2.72 and +2.72), O −1.10 (principal values −2.00, −0.74 and −0.56). For a shift and a field along c they are +1.14, +0.78 and −0.64.", "Static permittivity, with the ions free and the cell held: 6.10 in the plane of a and b and 4.62 along c, with a mean of 5.60. Of the 3.42 that the ions add to the mean, 2.01 comes from the vibration at 78 cm⁻¹ (kinetic energy 49% Rb, 29% O and 22% Cl) and 0.86 from that at 73 cm⁻¹ (49% Rb, 29% O and 22% Cl). The polar vibrations' mean frequency, weighted by what each adds and taken over inverse squares, is 82 cm⁻¹.", "Optical vibrations at Γ, without the longitudinal shift, in cm⁻¹: 56, 73*, 78* (×2), 109* (×2), 435* (×2), 554*, 845*, 848* (×2). Those marked * are infrared-active. The lowest one's kinetic energy is 100% O, and the highest one's 60% O and 40% Cl. With the field that a long polar wave brings, the highest frequency in any direction is 916 cm⁻¹."]}, "run_times": {"this_calculation": ["Our DFT code, BLYP DFPT Γ-point phonons, permittivity and Born charges with their ground state (5 atoms, 108 k-points, 108-point k-mesh for the density and further k-points of its own for the field's response): 15 s on 4 vCPUs (Intel Xeon)."]}}